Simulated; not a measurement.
{"formula": "Sc3NiPd2Al3", "space_group": "P-62m", "property": "relaxed structure and formation energy", "method": {"name": "r²SCAN", "program": "dft", "known_error": "On alloys and other crystals with few anions or none in our tests, it missed measured formation enthalpies by 0.05 eV per atom and volumes by 1.5% on average. Its competing phases and elements may have used any of our builds. Put on one zero, their energies agreed within 0.13 meV per atom in nine of ten, but about one magnetic run in fifty ended in another state."}, "notes": ["A learned potential took the relaxation's first steps, and DFT finished it. No distortion of lower symmetry was looked for, except any that an order of spins or orbitals brings, so the crystal may be unstable against one.", "The hull is built from a list of measured and predicted phases of these elements, in the same method. Most of those were relaxed by a learned potential and then loosely by DFT, which in a few left the potential's cell as it was.", "In our tests the cohesive energies of 22 transition metals missed by 0.4 eV per atom on average, and a compound carries its elements' errors in proportion.", "The states at the Fermi level are averaged over about 0.1 eV.", "Our list of phases has no other structure of this formula, so none was compared."], "values": {"formation_energy_eV_per_atom": -0.812, "energy_above_hull_meV_per_atom": 0, "cohesive_energy_eV_per_atom": 4.78, "band_gap_eV": 0.0, "states_at_fermi_level_per_eV_per_atom": 0.69, "unenhanced_sommerfeld_coefficient_mJ_per_K2_per_mol_of_atoms": 1.63, "density_g_per_cm3": 5.32, "volume_Å3_per_atom": 16.9, "magnetic_order": "none", "dimensions_of_bonding": 3, "is_polar": false, "nearest_neighbours_Å": {"Ni–Al": 2.46, "Pd–Al": 2.72, "Sc–Pd": 2.78}, "neighbours": {"Sc": "4 Pd at 2.78 Å, 1 Ni at 2.83 Å, 6 Al (4 at 3.05 and 2 at 3.07 Å) and 6 Sc (2 at 3.59 and 4 at 3.68 Å)", "Ni": "6 Al at 2.46 Å and 3 Sc at 2.83 Å", "Pd": "3 Al at 2.72 Å and 6 Sc at 2.78 Å", "Al": "2 Ni at 2.46 Å (94° apart), 2 Pd at 2.72 Å, 2 Al at 2.91 Å and 6 Sc (4 at 3.05 and 2 at 3.07 Å)"}, "shortest_distances_of_other_pairs_Å": {"Ni–Ni": 3.59, "Pd–Pd": 3.59}, "lowest_mixture_of_other_formulas": [{"formula": "ScPdAl", "space_group": "Pnma", "share_of_atoms": 0.667, "formation_energy_eV_per_atom": -0.893, "structure_is_by_analogy": true}, {"formula": "ScNiAl", "space_group": "Pnma", "share_of_atoms": 0.333, "formation_energy_eV_per_atom": -0.648, "structure_is_from": "our own calculations"}], "energy_above_that_mixture_meV_per_atom": -1}, "structure": {"cell": {"a": 6.997, "c": 3.588}, "sites": [["Sc", "3f", 0.4048, 0, 0], ["Ni", "1a", 0, 0, 0], ["Pd", "2d", "1/3", "2/3", 0.5], ["Al", "3g", 0.76, 0, 0.5]], "relaxed_in": "r²SCAN", "before_relaxation": {"source": "a calculated one from the Open Quantum Materials Database", "space_group": "P-62m", "cell": {"a": 6.968, "c": 3.677}, "sites": [["Sc", "3f", 0.4054, 0, 0], ["Ni", "1a", 0, 0, 0], ["Pd", "2d", "1/3", "2/3", 0.5], ["Al", "3g", 0.7595, 0, 0.5]]}}, "notes_on_the_results": {"notes": ["The formation energy is relative to hcp Sc (ferromagnetic in r²SCAN, unlike the real metal; the moments lower that metal by about 40 meV per Sc atom), ferromagnetic fcc Ni, fcc Pd (ferromagnetic in r²SCAN, unlike the real metal; the moments lower that metal by about 10 meV per Pd atom) and fcc Al.", "The relaxed crystal is itself among the listed phases, one from OQMD.", "No lower state came from starting with parallel or opposed spins."]}, "run_times": {"relaxation_and_ground_state": ["The learned potential PET-OMat, first guess at the structure, which DFT may not use (9 atoms): 9 s on 4 vCPUs (Intel Xeon).", "r²SCAN single point, 9 runs: from 9 s (9 atoms, 250 k-points, light settings) to 25 s (18 atoms, 5×5×5 k-mesh, spin-polarised, light settings) on 4 vCPUs (AMD EPYC), summing to 2.5 min.", "r²SCAN single point, 3 runs (18 atoms, 180 k-points, spin-polarised, light settings): 18 to 28 s each on 16 vCPUs (AMD EPYC), summing to 67 s.", "r²SCAN relaxation (9 atoms, 297 k-points, 9 steps): 34 s on 4 vCPUs (AMD EPYC).", "r²SCAN single point with band energies (9 atoms, 396 k-points, bands at 148 k-points): 12 s on 16 vCPUs (AMD EPYC).", "Together these used 34 vCPU-minutes."]}}